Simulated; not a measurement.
{"series": "on several surfaces: AlMe₂(OiPr) monomer binds at X–H and loses OiPr as iPrOH", "what_changes": "the surface", "about": "These values are gathered from the members' own records, and the series may have further members that aren't given here. A pair of members is compared in the methods that have both. The methods disagree on it if two put it in opposite orders, each by more than any stated margin, and it's otherwise too close to tell if one is within that margin. Signs are counted likewise. A percentage is null where the mean size is within the margin. Agreement between methods doesn't show that they're right.", "quantities": [{"quantity": "the barrier from the lowest earlier minimum on the surface to the saddle, in eV", "methods_and_checks": [{"for": ["hydroxylated α-Al₂O₃(0001), with 15.3 bridging OH per nm²"], "about": "Plane-wave PAW DFT on slabs in VASP 6.6.1, with no zero-point terms. A learned potential proposed the structures, r²SCAN+rVV10 converged them, and any other method is a single point on those. This sort of step missed our check against measurements. Against 4 measured apparent activation energies, of silanes with silica's OH and of water with Al–CH₃, with zero-point terms added, r²SCAN+rVV10 was off by 0.27 eV on average (31% of their mean size), and too low in 2. On the same structures the error was 0.26 eV (30%) in HSE06-D3(BJ), 0.28 eV (33%) in rev-vdW-DF2, 0.48 eV (56%) in RPBE. Of 5 differences over 0.3 eV between those cases, r²SCAN+rVV10 had the right sign in 3, and was off by 0.45 eV (55%) on average. One reference was measured in supercritical CO₂, and one is our slope through two measured rates. No barrier of a metal precursor, or on a nitride, was checked. As a rough test of energies, one molecule's ligand exchanges in r²SCAN+rVV10 released this share of a whole cycle's measured heat, which includes the film's condensation: 72% for Al₂O₃. These checks, and any counts of repeated searches, are from calculations in our DFT code, another code. On our DFT code's structures for 81 cases, VASP's barriers and energies differed from that code's by a mean 0.016 eV in r²SCAN+rVV10 (1.4% of their mean size), by 0.009 eV or less in HSE06-D3(BJ) and RPBE (under 1%), and by 0.031 eV in rev-vdW-DF2 (3%). In the 38 quickest of 64 cases that were repeated whole, r²SCAN+rVV10's values differed by a median 0.013 eV (1%). But three of those searches ended with another path or site, and had values up to fourfold, or 1.5 eV, apart. RPBE has no dispersion term, so can put a state that dispersion binds, as it does a large adsorbed molecule, far too high. The methods' agreement is therefore also counted without it."}, {"for": ["α-cristobalite SiO₂(101) with 4.9 single silanols per nm²", "β-Si₃N₄(0001) with 6.0 NH₂ and 6.0 NH per nm²"], "about": "Plane-wave PAW DFT on slabs in VASP 6.6.1, with no zero-point terms. A learned potential proposed the structures, r²SCAN+rVV10 converged them, and any other method is a single point on those. This sort of step missed our check against measurements. Against 4 measured apparent activation energies, of silanes with silica's OH and of water with Al–CH₃, with zero-point terms added, r²SCAN+rVV10 was off by 0.27 eV on average (31% of their mean size), and too low in 2. On the same structures the error was 0.26 eV (30%) in HSE06-D3(BJ), 0.28 eV (33%) in rev-vdW-DF2, 0.48 eV (56%) in RPBE. Of 5 differences over 0.3 eV between those cases, r²SCAN+rVV10 had the right sign in 3, and was off by 0.45 eV (55%) on average. One reference was measured in supercritical CO₂, and one is our slope through two measured rates. No barrier of a metal precursor, or on a nitride, was checked. As a rough test of energies, one molecule's ligand exchanges in r²SCAN+rVV10 released this share of a whole cycle's measured heat, which includes the film's condensation: 72% for Al₂O₃. These checks, and any counts of repeated searches, are from calculations in our DFT code, another code. On our DFT code's structures for 81 cases, VASP's barriers and energies differed from that code's by a mean 0.016 eV in r²SCAN+rVV10 (1.4% of their mean size), by 0.009 eV or less in HSE06-D3(BJ) and RPBE (under 1%), and by 0.031 eV in rev-vdW-DF2 (3%). In the 38 quickest of 64 cases that were repeated whole, r²SCAN+rVV10's values differed by a median 0.013 eV (1%). But three of those searches ended with another path or site, and had values up to fourfold, or 1.5 eV, apart. RPBE has no dispersion term, so can put a state that dispersion binds, as it does a large adsorbed molecule, far too high. The methods' agreement is therefore also counted without it. A value “on a cluster” is a hybrid's on the slab, corrected to the named method on a cluster that is cut from it, and so isn't independent of that hybrid's."}], "members": [{"member": "hydroxylated α-Al₂O₃(0001), with 15.3 bridging OH per nm²", "r²SCAN+rVV10": 0.59, "HSE06-D3(BJ)": 0.63, "rev-vdW-DF2": 0.54, "RPBE": 0.65}, {"member": "α-cristobalite SiO₂(101) with 4.9 single silanols per nm²", "r²SCAN+rVV10": 0.24, "HSE06-D3(BJ)": 0.26, "rev-vdW-DF2": 0.19, "RPBE": 0.26, "ωB97M-V on a cluster": 0.35}, {"member": "β-Si₃N₄(0001) with 6.0 NH₂ and 6.0 NH per nm²", "r²SCAN+rVV10": 1.12, "HSE06-D3(BJ)": 1.09, "rev-vdW-DF2": 1.02, "RPBE": 0.94, "ωB97M-V on a cluster": 1.18}], "agreement": {"margin": 0.03, "all methods but RPBE and ωB97M-V on a cluster": {"on_each_member's_sign": {"agree": 3, "disagree": 0}, "on_each_pair's_order": {"agree": 3, "disagree": 0}}, "all methods": {"on_each_member's_sign": {"agree": 3, "disagree": 0}, "on_each_pair's_order": {"agree": 3, "disagree": 0}}, "HSE06-D3(BJ) against r²SCAN+rVV10": {"on_each_member's_sign": {"agree": 3, "disagree": 0}, "on_each_pair's_order": {"agree": 3, "disagree": 0}, "mean_difference": 0.01, "mean_absolute_difference_as_percent_of_the_mean_size": 4.6, "mean_absolute_difference_in_changes_between_members_as_percent_of_their_mean_size": 8.0}, "rev-vdW-DF2 against r²SCAN+rVV10": {"on_each_member's_sign": {"agree": 3, "disagree": 0}, "on_each_pair's_order": {"agree": 3, "disagree": 0}, "mean_difference": -0.0667, "mean_absolute_difference_as_percent_of_the_mean_size": 10.3, "mean_absolute_difference_in_changes_between_members_as_percent_of_their_mean_size": 5.7}, "RPBE against r²SCAN+rVV10": {"on_each_member's_sign": {"agree": 3, "disagree": 0}, "on_each_pair's_order": {"agree": 3, "disagree": 0}, "mean_difference": -0.0333, "mean_absolute_difference_as_percent_of_the_mean_size": 13.3, "mean_absolute_difference_in_changes_between_members_as_percent_of_their_mean_size": 27.3}, "ωB97M-V on a cluster against r²SCAN+rVV10": {"on_each_member's_sign": {"agree": 2, "disagree": 0}, "on_each_pair's_order": {"agree": 1, "disagree": 0}, "mean_difference": 0.085, "mean_absolute_difference_as_percent_of_the_mean_size": 12.5, "mean_absolute_difference_in_changes_between_members_as_percent_of_their_mean_size": 5.7}}}, {"quantity": "the largest rise on the whole way from the reactants to the products, any desorption included, in eV", "methods_and_checks": [{"for": ["hydroxylated α-Al₂O₃(0001), with 15.3 bridging OH per nm²"], "about": "Plane-wave PAW DFT on slabs in VASP 6.6.1, with no zero-point terms. A learned potential proposed the structures, r²SCAN+rVV10 converged them, and any other method is a single point on those. This sort of step missed our check against measurements. Against 4 measured apparent activation energies, of silanes with silica's OH and of water with Al–CH₃, with zero-point terms added, r²SCAN+rVV10 was off by 0.27 eV on average (31% of their mean size), and too low in 2. On the same structures the error was 0.26 eV (30%) in HSE06-D3(BJ), 0.28 eV (33%) in rev-vdW-DF2, 0.48 eV (56%) in RPBE. Of 5 differences over 0.3 eV between those cases, r²SCAN+rVV10 had the right sign in 3, and was off by 0.45 eV (55%) on average. One reference was measured in supercritical CO₂, and one is our slope through two measured rates. No barrier of a metal precursor, or on a nitride, was checked. As a rough test of energies, one molecule's ligand exchanges in r²SCAN+rVV10 released this share of a whole cycle's measured heat, which includes the film's condensation: 72% for Al₂O₃. These checks, and any counts of repeated searches, are from calculations in our DFT code, another code. On our DFT code's structures for 81 cases, VASP's barriers and energies differed from that code's by a mean 0.016 eV in r²SCAN+rVV10 (1.4% of their mean size), by 0.009 eV or less in HSE06-D3(BJ) and RPBE (under 1%), and by 0.031 eV in rev-vdW-DF2 (3%). In the 38 quickest of 64 cases that were repeated whole, r²SCAN+rVV10's values differed by a median 0.013 eV (1%). But three of those searches ended with another path or site, and had values up to fourfold, or 1.5 eV, apart. RPBE has no dispersion term, so can put a state that dispersion binds, as it does a large adsorbed molecule, far too high. The methods' agreement is therefore also counted without it."}, {"for": ["α-cristobalite SiO₂(101) with 4.9 single silanols per nm²", "β-Si₃N₄(0001) with 6.0 NH₂ and 6.0 NH per nm²"], "about": "Plane-wave PAW DFT on slabs in VASP 6.6.1, with no zero-point terms. A learned potential proposed the structures, r²SCAN+rVV10 converged them, and any other method is a single point on those. This sort of step missed our check against measurements. Against 4 measured apparent activation energies, of silanes with silica's OH and of water with Al–CH₃, with zero-point terms added, r²SCAN+rVV10 was off by 0.27 eV on average (31% of their mean size), and too low in 2. On the same structures the error was 0.26 eV (30%) in HSE06-D3(BJ), 0.28 eV (33%) in rev-vdW-DF2, 0.48 eV (56%) in RPBE. Of 5 differences over 0.3 eV between those cases, r²SCAN+rVV10 had the right sign in 3, and was off by 0.45 eV (55%) on average. One reference was measured in supercritical CO₂, and one is our slope through two measured rates. No barrier of a metal precursor, or on a nitride, was checked. As a rough test of energies, one molecule's ligand exchanges in r²SCAN+rVV10 released this share of a whole cycle's measured heat, which includes the film's condensation: 72% for Al₂O₃. These checks, and any counts of repeated searches, are from calculations in our DFT code, another code. On our DFT code's structures for 81 cases, VASP's barriers and energies differed from that code's by a mean 0.016 eV in r²SCAN+rVV10 (1.4% of their mean size), by 0.009 eV or less in HSE06-D3(BJ) and RPBE (under 1%), and by 0.031 eV in rev-vdW-DF2 (3%). In the 38 quickest of 64 cases that were repeated whole, r²SCAN+rVV10's values differed by a median 0.013 eV (1%). But three of those searches ended with another path or site, and had values up to fourfold, or 1.5 eV, apart. RPBE has no dispersion term, so can put a state that dispersion binds, as it does a large adsorbed molecule, far too high. The methods' agreement is therefore also counted without it. A value “on a cluster” is a hybrid's on the slab, corrected to the named method on a cluster that is cut from it, and so isn't independent of that hybrid's."}], "members": [{"member": "hydroxylated α-Al₂O₃(0001), with 15.3 bridging OH per nm²", "r²SCAN+rVV10": 1.62, "HSE06-D3(BJ)": 1.52, "rev-vdW-DF2": 1.5, "RPBE": 0.65}, {"member": "α-cristobalite SiO₂(101) with 4.9 single silanols per nm²", "r²SCAN+rVV10": 1.4, "HSE06-D3(BJ)": 1.31, "rev-vdW-DF2": 1.27, "RPBE": 0.58, "ωB97M-V on a cluster": 1.33}, {"member": "β-Si₃N₄(0001) with 6.0 NH₂ and 6.0 NH per nm²", "r²SCAN+rVV10": 2.11, "HSE06-D3(BJ)": 1.97, "rev-vdW-DF2": 1.88, "RPBE": 0.97, "ωB97M-V on a cluster": 1.98}], "agreement": {"margin": 0.03, "all methods but RPBE and ωB97M-V on a cluster": {"on_each_member's_sign": {"agree": 3, "disagree": 0}, "on_each_pair's_order": {"agree": 3, "disagree": 0}}, "all methods": {"on_each_member's_sign": {"agree": 3, "disagree": 0}, "on_each_pair's_order": {"agree": 3, "disagree": 0}}, "HSE06-D3(BJ) against r²SCAN+rVV10": {"on_each_member's_sign": {"agree": 3, "disagree": 0}, "on_each_pair's_order": {"agree": 3, "disagree": 0}, "mean_difference": -0.11, "mean_absolute_difference_as_percent_of_the_mean_size": 6.4, "mean_absolute_difference_in_changes_between_members_as_percent_of_their_mean_size": 7.0}, "rev-vdW-DF2 against r²SCAN+rVV10": {"on_each_member's_sign": {"agree": 3, "disagree": 0}, "on_each_pair's_order": {"agree": 3, "disagree": 0}, "mean_difference": -0.16, "mean_absolute_difference_as_percent_of_the_mean_size": 9.4, "mean_absolute_difference_in_changes_between_members_as_percent_of_their_mean_size": 15.5}, "RPBE against r²SCAN+rVV10": {"on_each_member's_sign": {"agree": 3, "disagree": 0}, "on_each_pair's_order": {"agree": 3, "disagree": 0}, "mean_difference": -0.977, "mean_absolute_difference_as_percent_of_the_mean_size": 57.1, "mean_absolute_difference_in_changes_between_members_as_percent_of_their_mean_size": 45.1}, "ωB97M-V on a cluster against r²SCAN+rVV10": {"on_each_member's_sign": {"agree": 2, "disagree": 0}, "on_each_pair's_order": {"agree": 1, "disagree": 0}, "mean_difference": -0.1, "mean_absolute_difference_as_percent_of_the_mean_size": 5.7, "mean_absolute_difference_in_changes_between_members_as_percent_of_their_mean_size": 8.5}}}, {"quantity": "the saddle's energy from the gas, in eV", "methods_and_checks": [{"for": ["hydroxylated α-Al₂O₃(0001), with 15.3 bridging OH per nm²"], "about": "Plane-wave PAW DFT on slabs in VASP 6.6.1, with no zero-point terms. A learned potential proposed the structures, r²SCAN+rVV10 converged them, and any other method is a single point on those. This sort of step missed our check against measurements. Against 4 measured apparent activation energies, of silanes with silica's OH and of water with Al–CH₃, with zero-point terms added, r²SCAN+rVV10 was off by 0.27 eV on average (31% of their mean size), and too low in 2. On the same structures the error was 0.26 eV (30%) in HSE06-D3(BJ), 0.28 eV (33%) in rev-vdW-DF2, 0.48 eV (56%) in RPBE. Of 5 differences over 0.3 eV between those cases, r²SCAN+rVV10 had the right sign in 3, and was off by 0.45 eV (55%) on average. One reference was measured in supercritical CO₂, and one is our slope through two measured rates. No barrier of a metal precursor, or on a nitride, was checked. As a rough test of energies, one molecule's ligand exchanges in r²SCAN+rVV10 released this share of a whole cycle's measured heat, which includes the film's condensation: 72% for Al₂O₃. These checks, and any counts of repeated searches, are from calculations in our DFT code, another code. On our DFT code's structures for 81 cases, VASP's barriers and energies differed from that code's by a mean 0.016 eV in r²SCAN+rVV10 (1.4% of their mean size), by 0.009 eV or less in HSE06-D3(BJ) and RPBE (under 1%), and by 0.031 eV in rev-vdW-DF2 (3%). In the 38 quickest of 64 cases that were repeated whole, r²SCAN+rVV10's values differed by a median 0.013 eV (1%). But three of those searches ended with another path or site, and had values up to fourfold, or 1.5 eV, apart. RPBE has no dispersion term, so can put a state that dispersion binds, as it does a large adsorbed molecule, far too high. The methods' agreement is therefore also counted without it."}, {"for": ["α-cristobalite SiO₂(101) with 4.9 single silanols per nm²", "β-Si₃N₄(0001) with 6.0 NH₂ and 6.0 NH per nm²"], "about": "Plane-wave PAW DFT on slabs in VASP 6.6.1, with no zero-point terms. A learned potential proposed the structures, r²SCAN+rVV10 converged them, and any other method is a single point on those. This sort of step missed our check against measurements. Against 4 measured apparent activation energies, of silanes with silica's OH and of water with Al–CH₃, with zero-point terms added, r²SCAN+rVV10 was off by 0.27 eV on average (31% of their mean size), and too low in 2. On the same structures the error was 0.26 eV (30%) in HSE06-D3(BJ), 0.28 eV (33%) in rev-vdW-DF2, 0.48 eV (56%) in RPBE. Of 5 differences over 0.3 eV between those cases, r²SCAN+rVV10 had the right sign in 3, and was off by 0.45 eV (55%) on average. One reference was measured in supercritical CO₂, and one is our slope through two measured rates. No barrier of a metal precursor, or on a nitride, was checked. As a rough test of energies, one molecule's ligand exchanges in r²SCAN+rVV10 released this share of a whole cycle's measured heat, which includes the film's condensation: 72% for Al₂O₃. These checks, and any counts of repeated searches, are from calculations in our DFT code, another code. On our DFT code's structures for 81 cases, VASP's barriers and energies differed from that code's by a mean 0.016 eV in r²SCAN+rVV10 (1.4% of their mean size), by 0.009 eV or less in HSE06-D3(BJ) and RPBE (under 1%), and by 0.031 eV in rev-vdW-DF2 (3%). In the 38 quickest of 64 cases that were repeated whole, r²SCAN+rVV10's values differed by a median 0.013 eV (1%). But three of those searches ended with another path or site, and had values up to fourfold, or 1.5 eV, apart. RPBE has no dispersion term, so can put a state that dispersion binds, as it does a large adsorbed molecule, far too high. The methods' agreement is therefore also counted without it. A value “on a cluster” is a hybrid's on the slab, corrected to the named method on a cluster that is cut from it, and so isn't independent of that hybrid's."}], "members": [{"member": "hydroxylated α-Al₂O₃(0001), with 15.3 bridging OH per nm²", "r²SCAN+rVV10": -1.68, "HSE06-D3(BJ)": -1.7, "rev-vdW-DF2": -1.5, "RPBE": 0.07}, {"member": "α-cristobalite SiO₂(101) with 4.9 single silanols per nm²", "r²SCAN+rVV10": -1.43, "HSE06-D3(BJ)": -1.35, "rev-vdW-DF2": -1.27, "RPBE": -0.05, "ωB97M-V on a cluster": -1.27}, {"member": "β-Si₃N₄(0001) with 6.0 NH₂ and 6.0 NH per nm²", "r²SCAN+rVV10": -0.76, "HSE06-D3(BJ)": -0.8, "rev-vdW-DF2": -0.62, "RPBE": 0.53, "ωB97M-V on a cluster": -0.68}], "agreement": {"margin": 0.03, "all methods but RPBE and ωB97M-V on a cluster": {"on_each_member's_sign": {"agree": 3, "disagree": 0}, "on_each_pair's_order": {"agree": 3, "disagree": 0}}, "all methods": {"on_each_member's_sign": {"agree": 1, "disagree": 2}, "on_each_pair's_order": {"agree": 2, "disagree": 1}}, "HSE06-D3(BJ) against r²SCAN+rVV10": {"on_each_member's_sign": {"agree": 3, "disagree": 0}, "on_each_pair's_order": {"agree": 3, "disagree": 0}, "mean_difference": 0.00667, "mean_absolute_difference_as_percent_of_the_mean_size": 3.6, "mean_absolute_difference_in_changes_between_members_as_percent_of_their_mean_size": 13.0}, "rev-vdW-DF2 against r²SCAN+rVV10": {"on_each_member's_sign": {"agree": 3, "disagree": 0}, "on_each_pair's_order": {"agree": 3, "disagree": 0}, "mean_difference": 0.16, "mean_absolute_difference_as_percent_of_the_mean_size": 12.4, "mean_absolute_difference_in_changes_between_members_as_percent_of_their_mean_size": 4.3}, "RPBE against r²SCAN+rVV10": {"on_each_member's_sign": {"agree": 1, "disagree": 2}, "on_each_pair's_order": {"agree": 2, "disagree": 1}, "mean_difference": 1.47, "mean_absolute_difference_as_percent_of_the_mean_size": 114.2, "mean_absolute_difference_in_changes_between_members_as_percent_of_their_mean_size": 50.0}, "ωB97M-V on a cluster against r²SCAN+rVV10": {"on_each_member's_sign": {"agree": 2, "disagree": 0}, "on_each_pair's_order": {"agree": 1, "disagree": 0}, "mean_difference": 0.12, "mean_absolute_difference_as_percent_of_the_mean_size": 11.0, "mean_absolute_difference_in_changes_between_members_as_percent_of_their_mean_size": 11.9}}}, {"quantity": "the adsorption energy, in eV", "methods_and_checks": [{"for": ["hydroxylated α-Al₂O₃(0001), with 15.3 bridging OH per nm²"], "about": "Plane-wave PAW DFT on slabs in VASP 6.6.1, with no zero-point terms. A learned potential proposed the structures, r²SCAN+rVV10 converged them, and any other method is a single point on those. This sort of step missed our check against measurements. Against 4 measured apparent activation energies, of silanes with silica's OH and of water with Al–CH₃, with zero-point terms added, r²SCAN+rVV10 was off by 0.27 eV on average (31% of their mean size), and too low in 2. On the same structures the error was 0.26 eV (30%) in HSE06-D3(BJ), 0.28 eV (33%) in rev-vdW-DF2, 0.48 eV (56%) in RPBE. Of 5 differences over 0.3 eV between those cases, r²SCAN+rVV10 had the right sign in 3, and was off by 0.45 eV (55%) on average. One reference was measured in supercritical CO₂, and one is our slope through two measured rates. No barrier of a metal precursor, or on a nitride, was checked. As a rough test of energies, one molecule's ligand exchanges in r²SCAN+rVV10 released this share of a whole cycle's measured heat, which includes the film's condensation: 72% for Al₂O₃. These checks, and any counts of repeated searches, are from calculations in our DFT code, another code. On our DFT code's structures for 81 cases, VASP's barriers and energies differed from that code's by a mean 0.016 eV in r²SCAN+rVV10 (1.4% of their mean size), by 0.009 eV or less in HSE06-D3(BJ) and RPBE (under 1%), and by 0.031 eV in rev-vdW-DF2 (3%). In the 38 quickest of 64 cases that were repeated whole, r²SCAN+rVV10's values differed by a median 0.013 eV (1%). But three of those searches ended with another path or site, and had values up to fourfold, or 1.5 eV, apart. RPBE has no dispersion term, so can put a state that dispersion binds, as it does a large adsorbed molecule, far too high. The methods' agreement is therefore also counted without it."}, {"for": ["α-cristobalite SiO₂(101) with 4.9 single silanols per nm²", "β-Si₃N₄(0001) with 6.0 NH₂ and 6.0 NH per nm²"], "about": "Plane-wave PAW DFT on slabs in VASP 6.6.1, with no zero-point terms. A learned potential proposed the structures, r²SCAN+rVV10 converged them, and any other method is a single point on those. This sort of step missed our check against measurements. Against 4 measured apparent activation energies, of silanes with silica's OH and of water with Al–CH₃, with zero-point terms added, r²SCAN+rVV10 was off by 0.27 eV on average (31% of their mean size), and too low in 2. On the same structures the error was 0.26 eV (30%) in HSE06-D3(BJ), 0.28 eV (33%) in rev-vdW-DF2, 0.48 eV (56%) in RPBE. Of 5 differences over 0.3 eV between those cases, r²SCAN+rVV10 had the right sign in 3, and was off by 0.45 eV (55%) on average. One reference was measured in supercritical CO₂, and one is our slope through two measured rates. No barrier of a metal precursor, or on a nitride, was checked. As a rough test of energies, one molecule's ligand exchanges in r²SCAN+rVV10 released this share of a whole cycle's measured heat, which includes the film's condensation: 72% for Al₂O₃. These checks, and any counts of repeated searches, are from calculations in our DFT code, another code. On our DFT code's structures for 81 cases, VASP's barriers and energies differed from that code's by a mean 0.016 eV in r²SCAN+rVV10 (1.4% of their mean size), by 0.009 eV or less in HSE06-D3(BJ) and RPBE (under 1%), and by 0.031 eV in rev-vdW-DF2 (3%). In the 38 quickest of 64 cases that were repeated whole, r²SCAN+rVV10's values differed by a median 0.013 eV (1%). But three of those searches ended with another path or site, and had values up to fourfold, or 1.5 eV, apart. RPBE has no dispersion term, so can put a state that dispersion binds, as it does a large adsorbed molecule, far too high. The methods' agreement is therefore also counted without it. A value “on a cluster” is a hybrid's on the slab, corrected to the named method on a cluster that is cut from it, and so isn't independent of that hybrid's."}], "members": [{"member": "hydroxylated α-Al₂O₃(0001), with 15.3 bridging OH per nm²", "r²SCAN+rVV10": -2.27, "HSE06-D3(BJ)": -2.33, "rev-vdW-DF2": -2.04, "RPBE": -0.58}, {"member": "α-cristobalite SiO₂(101) with 4.9 single silanols per nm²", "r²SCAN+rVV10": -1.67, "HSE06-D3(BJ)": -1.61, "rev-vdW-DF2": -1.46, "RPBE": -0.31, "ωB97M-V on a cluster": -1.62}, {"member": "β-Si₃N₄(0001) with 6.0 NH₂ and 6.0 NH per nm²", "r²SCAN+rVV10": -1.87, "HSE06-D3(BJ)": -1.89, "rev-vdW-DF2": -1.64, "RPBE": -0.41, "ωB97M-V on a cluster": -1.86}], "agreement": {"margin": 0.03, "all methods but RPBE and ωB97M-V on a cluster": {"on_each_member's_sign": {"agree": 3, "disagree": 0}, "on_each_pair's_order": {"agree": 3, "disagree": 0}}, "all methods": {"on_each_member's_sign": {"agree": 3, "disagree": 0}, "on_each_pair's_order": {"agree": 3, "disagree": 0}}, "HSE06-D3(BJ) against r²SCAN+rVV10": {"on_each_member's_sign": {"agree": 3, "disagree": 0}, "on_each_pair's_order": {"agree": 3, "disagree": 0}, "mean_difference": -0.00667, "mean_absolute_difference_as_percent_of_the_mean_size": 2.4, "mean_absolute_difference_in_changes_between_members_as_percent_of_their_mean_size": 20.0}, "rev-vdW-DF2 against r²SCAN+rVV10": {"on_each_member's_sign": {"agree": 3, "disagree": 0}, "on_each_pair's_order": {"agree": 3, "disagree": 0}, "mean_difference": 0.223, "mean_absolute_difference_as_percent_of_the_mean_size": 11.5, "mean_absolute_difference_in_changes_between_members_as_percent_of_their_mean_size": 3.3}, "RPBE against r²SCAN+rVV10": {"on_each_member's_sign": {"agree": 3, "disagree": 0}, "on_each_pair's_order": {"agree": 3, "disagree": 0}, "mean_difference": 1.5, "mean_absolute_difference_as_percent_of_the_mean_size": 77.6, "mean_absolute_difference_in_changes_between_members_as_percent_of_their_mean_size": 55.0}, "ωB97M-V on a cluster against r²SCAN+rVV10": {"on_each_member's_sign": {"agree": 2, "disagree": 0}, "on_each_pair's_order": {"agree": 1, "disagree": 0}, "mean_difference": 0.03, "mean_absolute_difference_as_percent_of_the_mean_size": 1.7, "mean_absolute_difference_in_changes_between_members_as_percent_of_their_mean_size": 20.0}}}, {"quantity": "the reaction energy, in eV", "methods_and_checks": [{"for": ["hydroxylated α-Al₂O₃(0001), with 15.3 bridging OH per nm²"], "about": "Plane-wave PAW DFT on slabs in VASP 6.6.1, with no zero-point terms. A learned potential proposed the structures, r²SCAN+rVV10 converged them, and any other method is a single point on those. This sort of step missed our check against measurements. Against 4 measured apparent activation energies, of silanes with silica's OH and of water with Al–CH₃, with zero-point terms added, r²SCAN+rVV10 was off by 0.27 eV on average (31% of their mean size), and too low in 2. On the same structures the error was 0.26 eV (30%) in HSE06-D3(BJ), 0.28 eV (33%) in rev-vdW-DF2, 0.48 eV (56%) in RPBE. Of 5 differences over 0.3 eV between those cases, r²SCAN+rVV10 had the right sign in 3, and was off by 0.45 eV (55%) on average. One reference was measured in supercritical CO₂, and one is our slope through two measured rates. No barrier of a metal precursor, or on a nitride, was checked. As a rough test of energies, one molecule's ligand exchanges in r²SCAN+rVV10 released this share of a whole cycle's measured heat, which includes the film's condensation: 72% for Al₂O₃. These checks, and any counts of repeated searches, are from calculations in our DFT code, another code. On our DFT code's structures for 81 cases, VASP's barriers and energies differed from that code's by a mean 0.016 eV in r²SCAN+rVV10 (1.4% of their mean size), by 0.009 eV or less in HSE06-D3(BJ) and RPBE (under 1%), and by 0.031 eV in rev-vdW-DF2 (3%). In the 38 quickest of 64 cases that were repeated whole, r²SCAN+rVV10's values differed by a median 0.013 eV (1%). But three of those searches ended with another path or site, and had values up to fourfold, or 1.5 eV, apart. RPBE has no dispersion term, so can put a state that dispersion binds, as it does a large adsorbed molecule, far too high. The methods' agreement is therefore also counted without it."}, {"for": ["α-cristobalite SiO₂(101) with 4.9 single silanols per nm²", "β-Si₃N₄(0001) with 6.0 NH₂ and 6.0 NH per nm²"], "about": "Plane-wave PAW DFT on slabs in VASP 6.6.1, with no zero-point terms. A learned potential proposed the structures, r²SCAN+rVV10 converged them, and any other method is a single point on those. This sort of step missed our check against measurements. Against 4 measured apparent activation energies, of silanes with silica's OH and of water with Al–CH₃, with zero-point terms added, r²SCAN+rVV10 was off by 0.27 eV on average (31% of their mean size), and too low in 2. On the same structures the error was 0.26 eV (30%) in HSE06-D3(BJ), 0.28 eV (33%) in rev-vdW-DF2, 0.48 eV (56%) in RPBE. Of 5 differences over 0.3 eV between those cases, r²SCAN+rVV10 had the right sign in 3, and was off by 0.45 eV (55%) on average. One reference was measured in supercritical CO₂, and one is our slope through two measured rates. No barrier of a metal precursor, or on a nitride, was checked. As a rough test of energies, one molecule's ligand exchanges in r²SCAN+rVV10 released this share of a whole cycle's measured heat, which includes the film's condensation: 72% for Al₂O₃. These checks, and any counts of repeated searches, are from calculations in our DFT code, another code. On our DFT code's structures for 81 cases, VASP's barriers and energies differed from that code's by a mean 0.016 eV in r²SCAN+rVV10 (1.4% of their mean size), by 0.009 eV or less in HSE06-D3(BJ) and RPBE (under 1%), and by 0.031 eV in rev-vdW-DF2 (3%). In the 38 quickest of 64 cases that were repeated whole, r²SCAN+rVV10's values differed by a median 0.013 eV (1%). But three of those searches ended with another path or site, and had values up to fourfold, or 1.5 eV, apart. RPBE has no dispersion term, so can put a state that dispersion binds, as it does a large adsorbed molecule, far too high. The methods' agreement is therefore also counted without it. A value “on a cluster” is a hybrid's on the slab, corrected to the named method on a cluster that is cut from it, and so isn't independent of that hybrid's."}], "members": [{"member": "hydroxylated α-Al₂O₃(0001), with 15.3 bridging OH per nm²", "r²SCAN+rVV10": -1.1, "HSE06-D3(BJ)": -1.25, "rev-vdW-DF2": -0.96, "RPBE": -0.31}, {"member": "α-cristobalite SiO₂(101) with 4.9 single silanols per nm²", "r²SCAN+rVV10": -1.17, "HSE06-D3(BJ)": -1.16, "rev-vdW-DF2": -1.0, "RPBE": -0.52}, {"member": "β-Si₃N₄(0001) with 6.0 NH₂ and 6.0 NH per nm²", "note": "In RPBE another of its products lies lower.", "r²SCAN+rVV10": -0.22, "HSE06-D3(BJ)": -0.35, "rev-vdW-DF2": -0.08, "RPBE": 0.76}], "agreement": {"margin": 0.03, "all methods but RPBE": {"on_each_member's_sign": {"agree": 3, "disagree": 0}, "on_each_pair's_order": {"agree": 2, "disagree": 1}}, "all methods": {"on_each_member's_sign": {"agree": 2, "disagree": 1}, "on_each_pair's_order": {"agree": 2, "disagree": 1}}, "HSE06-D3(BJ) against r²SCAN+rVV10": {"on_each_member's_sign": {"agree": 3, "disagree": 0}, "on_each_pair's_order": {"agree": 2, "disagree": 1}, "mean_difference": -0.09, "mean_absolute_difference_as_percent_of_the_mean_size": 11.6, "mean_absolute_difference_in_changes_between_members_as_percent_of_their_mean_size": 16.8}, "rev-vdW-DF2 against r²SCAN+rVV10": {"on_each_member's_sign": {"agree": 3, "disagree": 0}, "on_each_pair's_order": {"agree": 3, "disagree": 0}, "mean_difference": 0.15, "mean_absolute_difference_as_percent_of_the_mean_size": 18.1, "mean_absolute_difference_in_changes_between_members_as_percent_of_their_mean_size": 3.2}, "RPBE against r²SCAN+rVV10": {"on_each_member's_sign": {"agree": 2, "disagree": 1}, "on_each_pair's_order": {"agree": 3, "disagree": 0}, "mean_difference": 0.807, "mean_absolute_difference_as_percent_of_the_mean_size": 97.2, "mean_absolute_difference_in_changes_between_members_as_percent_of_their_mean_size": 34.7}}}]}